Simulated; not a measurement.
{"formula": "CsCdHfF7", "space_group": "Cmcm", "property": "spin–orbit splittings at the band edges", "method": {"name": "r²SCAN with spin–orbit coupling", "program": "dft", "known_error": "In our tests on 11 semiconductors with no atom heavier than tellurium, r²SCAN's split-off energies were typically 5% under the measured ones (in Carrier and Wei, arXiv:cond-mat/0403409), while its gaps are usually too narrow, and its spin splittings have had only one test against measurement (Sakano et al., arXiv:1205.3005)."}, "notes": ["The bands, and so the gap, were made self-consistent with spin–orbit coupling, with no atom moved.", "The crystal has an inversion, which with time reversal keeps every level twofold, so no band's spins are split.", "Coordinates of k are in the reciprocal axes of the conventional cell.", "The remaining notes are on the crystal's structure and ground state.", "The gap of a halide in r²SCAN is typically 25 to 35% too narrow, by our tests."], "values": {"r²SCAN_gap_without_the_coupling_eV": 5.99, "r²SCAN_gap_with_the_coupling_eV": 5.97, "valence_top_at": "near k = (0.44, 0, 0.5)", "conduction_bottom_at": "Γ", "valence_spin_splitting_meV": 0, "valence_spin_splitting_coefficient_α_eV_Å": 0, "conduction_spin_splitting_meV": 0, "conduction_spin_splitting_coefficient_α_eV_Å": 0}, "structure": {"cell": {"a": 6.792, "b": 11.354, "c": 8.594}, "sites": [["Cs", "4a", 0, 0, 0], ["Cd", "4c", 0, 0.309, 0.25], ["Hf", "4c", 0, 0.6904, 0.25], ["F", "4c", 0, 0.5105, 0.25], ["F", "8f", 0, 0.3025, 0.5155], ["F", "8g", 0.1773, 0.8424, 0.25], ["F", "8g", 0.2054, 0.143, 0.25]], "relaxed_in": "r²SCAN", "starting_structure": "a guess, made by putting other elements into another crystal's structure, and relaxing or resizing it with learned potentials"}, "ground_state": {"method": "r²SCAN", "program": "dft", "energy_above_hull_meV_per_atom": 0, "magnetic_order": "none"}, "notes_on_the_results": {"notes": ["Without the coupling, neither edge is a threefold level that lies clear of the other bands, so no split-off energy is given."]}, "run_times": {"this_property": ["r²SCAN+SOC single point with band energies (20 atoms, 36 k-points, with a search for the band edges over many further k-points): 24 s on 16 vCPUs (Intel Xeon)."]}}